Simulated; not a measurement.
{"material": "amorphous Ca₀.₈Sc₀.₂O₁.₁ on GaN", "family": "amorphous insulators on GaN and silicon carbide", "design": {"channel": "GaN", "host": "Ca", "guest": "Sc", "share": 0.2, "nitrogen": 0}, "what": "one cell of amorphous Ca₀.₈Sc₀.₂O₁.₁", "formula": "Ca40Sc10O55", "method": "Quenched from the melt with the learned potential PET-MAD, which also gave the vibrations, and relaxed with its cell in r²SCAN (our DFT code). The gap with vibrations is from one snapshot, so its difference from the gap at rest is noisy. A gap is at Γ. It passes over one filled level for every 20 anions, and up to as many empty ones that are spread over fewer than ten atoms. Our DFT code is version 0.2.0, and VASP is version 6.6.1, in our patched build r10. PET-MAD gives forces in two ways, as the gradient of its energy and by a quicker direct prediction, which needn't agree with it. This cell was quenched with the gradient, and the glasses in the method's own check against measurements with the direct forces. The optical permittivity is from r²SCAN in VASP.", "check_against_measurements": {"summary": "Barriers for holes were compared with 18 photoemission values from three groups, mostly of simple oxides on GaN. A change of insulator within one group's values was 0.63 eV off, against 1.03 eV for predicting no change, but among the metal oxides alone it was hardly better than predicting no change. Barriers for electrons failed the same check (1.6 eV off, no better than no change), and oxynitrides, the interface's own dipole and the other properties are unchecked.", "properties": {"barrier for holes": {"bar": "missed, with an error in a change of 0.63 eV, where 0.5 was allowed and predicting no change gives 1.03", "least_change_taken_as_resolved": "0.65 eV"}}, "failed": {"barrier for electrons": "an error in a change of 1.63 eV, against a bar of 0.50 and 1.60 for predicting no change"}}, "known_limit": "Against 12 measured cases on GaN and SiC, ten of this method's conduction edges were within about 0.8 eV, as often high as low. MgO's was about 3 eV too low, and that of an oxide of Al and Ti 1.5 eV too high. So a change in the barrier for electrons between insulators was no better than predicting none.", "caveats": ["By our own rule, a cell is partly crystallised if its cations' strongest Bragg peak is over half a perfect crystal's. Glassy ones have 0.15 to 0.4 of it, and some lie between.", "The hybrid's gaps of these glasses can miss those of real films by about 2 eV either way. Silica's is 9.9 eV against a measured 8.9 (Afanas'ev and Stesmans, 2000), and MgO's barriers on GaN are 2.3 eV for holes and 0.1 for electrons, against a measured 1.2 and 2.8 (Supardan and colleagues, 2019)."], "quench_ps": 13.8, "partly_crystallised": false, "density_g_cm3": 2.948, "optical_permittivity_zz": 3.371, "gap_ev": {"r2scan": 3.328, "hse06": 4.278, "dielectric_dependent_pbe0": 5.403, "dielectric_dependent_pbe0_with_vibrations": 5.178}, "cations": {"Ca": {"anions_around": 5.075, "median_bond_angstrom": 2.329}, "Sc": {"anions_around": 4.8, "median_bond_angstrom": 2.072}}, "largest_force_left_ev_angstrom": 0.02, "structure_from_learned_potential": {"lattice_angstrom": [[11.804, 0.0, 0.0], [0.0, 11.804, 0.0], [0.0, 0.0, 11.804]], "sites_fractional": [["Ca", 0.7765, 0.6814, 0.8899], ["O", 0.3276, 0.5246, 0.3014], ["O", 0.2969, 0.9363, 0.8641], ["Ca", 0.4795, 0.1828, 0.4434], ["Ca", 0.9121, 0.9568, 0.2252], ["O", 0.4114, 0.5255, 0.7112], ["O", 0.6624, 0.2298, 0.0529], ["Ca", 0.6659, 0.4396, 0.0609], ["O", 0.1894, 0.7191, 0.9708], ["O", 0.685, 0.8614, 0.9027], ["O", 0.7928, 0.2657, 0.3355], ["O", 0.9439, 0.7768, 0.8785], ["O", 0.1678, 0.4727, 0.8369], ["O", 0.349, 0.2004, 0.0688], ["Ca", 0.5786, 0.7786, 0.0476], ["Ca", 0.2703, 0.1156, 0.9179], ["Ca", 0.9155, 0.4361, 0.4864], ["Sc", 0.3249, 0.8277, 0.0029], ["Ca", 0.7457, 0.6429, 0.5388], ["Ca", 0.4277, 0.0658, 0.1792], ["O", 0.1352, 0.2557, 0.3577], ["Ca", 0.9779, 0.8977, 0.514], ["Ca", 0.9906, 0.4292, 0.1649], ["Ca", 0.5253, 0.5421, 0.8711], ["Sc", 0.6959, 0.1894, 0.2163], ["Sc", 0.392, 0.5221, 0.4654], ["O", 0.6669, 0.5934, 0.7384], ["Ca", 0.2652, 0.3624, 0.9747], ["O", 0.69, 0.6234, 0.0469], ["O", 0.0487, 0.9133, 0.0973], ["O", 0.8268, 0.0989, 0.9105], ["O", 0.3425, 0.2603, 0.8112], ["Ca", 0.4287, 0.1322, 0.7012], ["Ca", 0.0077, 0.3852, 0.8949], ["O", 0.8667, 0.3648, 0.0396], ["Ca", 0.6661, 0.0285, 0.0009], ["O", 0.0339, 0.4852, 0.3424], ["O", 0.2693, 0.044, 0.2787], ["O", 0.5627, 0.5721, 0.5025], ["Ca", 0.9536, 0.6622, 0.2999], ["Ca", 0.5011, 0.9071, 0.8391], ["O", 0.5171, 0.8831, 0.6504], ["Ca", 0.2757, 0.6334, 0.8215], ["Ca", 0.6857, 0.8894, 0.3233], ["Ca", 0.5591, 0.4093, 0.6304], ["Ca", 0.1719, 0.8833, 0.2594], ["O", 0.4653, 0.3732, 0.4498], ["Ca", 0.3885, 0.9169, 0.5032], ["O", 0.0615, 0.7819, 0.3796], ["O", 0.4661, 0.9333, 0.0439], ["Ca", 0.1785, 0.1979, 0.178], ["Ca", 0.7535, 0.2127, 0.5158], ["Ca", 0.1714, 0.8946, 0.7194], ["Ca", 0.4987, 0.2584, 0.9445], ["O", 0.8201, 0.7813, 0.2307], ["O", 0.2328, 0.4754, 0.512], ["O", 0.4518, 0.4335, 0.0139], ["O", 0.9829, 0.1593, 0.1856], ["O", 0.4351, 0.7218, 0.9169], ["O", 0.871, 0.2999, 0.7831], ["O", 0.0046, 0.976, 0.6985], ["O", 0.1703, 0.7102, 0.6922], ["O", 0.586, 0.7579, 0.239], ["O", 0.9452, 0.2445, 0.5214], ["O", 0.5492, 0.0942, 0.8499], ["O", 0.6547, 0.3644, 0.8518], ["O", 0.7736, 0.0584, 0.6459], ["Sc", 0.9674, 0.1965, 0.3537], ["Ca", 0.9519, 0.1545, 0.6849], ["O", 0.0262, 0.6225, 0.1227], ["Sc", 0.6575, 0.9503, 0.5763], ["Ca", 0.1867, 0.0853, 0.4499], ["Ca", 0.5001, 0.6871, 0.635], ["O", 0.3018, 0.7718, 0.1703], ["Sc", 0.7955, 0.4639, 0.734], ["Sc", 0.7879, 0.2698, 0.9365], ["O", 0.1971, 0.9049, 0.5287], ["O", 0.7605, 0.8364, 0.5112], ["O", 0.5737, 0.2138, 0.6111], ["O", 0.7393, 0.396, 0.5717], ["O", 0.791, 0.5686, 0.3609], ["O", 0.8885, 0.5286, 0.856], ["O", 0.5369, 0.2116, 0.2613], ["Ca", 0.4392, 0.3842, 0.2068], ["Ca", 0.8499, 0.9316, 0.8034], ["O", 0.5975, 0.495, 0.2247], ["O", 0.3447, 0.1013, 0.5431], ["Sc", 0.7073, 0.6438, 0.2226], ["O", 0.5771, 0.002, 0.4399], ["Ca", 0.1872, 0.7065, 0.5064], ["O", 0.985, 0.034, 0.3883], ["Ca", 0.9908, 0.0915, 0.0133], ["Ca", 0.6844, 0.1808, 0.7552], ["Ca", 0.0151, 0.6291, 0.759], ["Ca", 0.4248, 0.6933, 0.2909], ["O", 0.1151, 0.2175, 0.9585], ["O", 0.1837, 0.4008, 0.1563], ["O", 0.8994, 0.5633, 0.624], ["O", 0.3764, 0.7121, 0.4756], ["Ca", 0.2656, 0.3971, 0.6905], ["Sc", 0.0334, 0.7608, 0.0195], ["O", 0.7283, 0.0272, 0.191], ["Ca", 0.2148, 0.598, 0.1349], ["Ca", 0.6526, 0.4338, 0.3892], ["Sc", 0.1826, 0.4194, 0.3543]]}, "structure_after_r2scan": {"lattice_angstrom": [[11.845, 0.013, -0.065], [0.013, 11.69, 0.112], [-0.065, 0.112, 11.929]], "sites_fractional": [["Ca", 0.7789, 0.6786, 0.8939], ["O", 0.3261, 0.5456, 0.2962], ["O", 0.3008, 0.9411, 0.8598], ["Ca", 0.473, 0.1821, 0.4391], ["Ca", 0.9015, 0.9352, 0.2285], ["O", 0.414, 0.5296, 0.7233], ["O", 0.6653, 0.2247, 0.0511], ["Ca", 0.6698, 0.4308, 0.0593], ["O", 0.1906, 0.7264, 0.9679], ["O", 0.6872, 0.8591, 0.9049], ["O", 0.7905, 0.2542, 0.338], ["O", 0.9442, 0.777, 0.8797], ["O", 0.169, 0.4776, 0.8396], ["O", 0.3451, 0.1943, 0.0649], ["Ca", 0.5808, 0.7757, 0.0497], ["Ca", 0.2606, 0.119, 0.9154], ["Ca", 0.9158, 0.435, 0.4865], ["Sc", 0.3268, 0.834, 0.0006], ["Ca", 0.746, 0.6388, 0.537], ["Ca", 0.4268, 0.0613, 0.1783], ["O", 0.1434, 0.2572, 0.3658], ["Ca", 0.9855, 0.8986, 0.5099], ["Ca", 0.9955, 0.4083, 0.1621], ["Ca", 0.5288, 0.546, 0.8788], ["Sc", 0.6926, 0.185, 0.2169], ["Sc", 0.395, 0.5254, 0.4542], ["O", 0.6692, 0.591, 0.736], ["Ca", 0.2681, 0.3645, 0.9777], ["O", 0.6866, 0.6171, 0.0456], ["O", 0.0376, 0.9235, 0.0998], ["O", 0.8288, 0.098, 0.911], ["O", 0.3397, 0.2629, 0.8118], ["Ca", 0.4272, 0.1373, 0.7035], ["Ca", 0.0091, 0.3844, 0.8908], ["O", 0.8697, 0.3588, 0.0307], ["Ca", 0.6682, 0.0264, 0.0013], ["O", 0.0311, 0.4751, 0.3388], ["O", 0.2762, 0.0458, 0.2889], ["O", 0.5606, 0.5611, 0.5084], ["Ca", 0.9521, 0.6525, 0.296], ["Ca", 0.5049, 0.9064, 0.8387], ["O", 0.519, 0.8797, 0.6526], ["Ca", 0.2778, 0.6383, 0.8259], ["Ca", 0.6748, 0.8799, 0.3237], ["Ca", 0.5654, 0.4157, 0.6458], ["Ca", 0.1596, 0.8956, 0.2645], ["O", 0.4543, 0.3736, 0.4129], ["Ca", 0.3874, 0.9179, 0.5085], ["O", 0.0561, 0.7767, 0.3785], ["O", 0.4718, 0.9329, 0.0442], ["Ca", 0.1895, 0.2026, 0.1874], ["Ca", 0.7544, 0.2112, 0.5163], ["Ca", 0.1736, 0.8971, 0.7167], ["Ca", 0.4976, 0.2541, 0.9461], ["O", 0.8106, 0.7704, 0.232], ["O", 0.2393, 0.481, 0.5101], ["O", 0.4559, 0.43, 0.0145], ["O", 0.9954, 0.2056, 0.1884], ["O", 0.436, 0.7232, 0.9232], ["O", 0.8718, 0.3002, 0.7796], ["O", 0.0048, 0.974, 0.6938], ["O", 0.1723, 0.7113, 0.6921], ["O", 0.5779, 0.7436, 0.2401], ["O", 0.9466, 0.2384, 0.5206], ["O", 0.553, 0.0946, 0.8477], ["O", 0.6523, 0.3607, 0.8458], ["O", 0.7706, 0.0558, 0.6446], ["Sc", 0.9708, 0.1977, 0.3542], ["Ca", 0.9508, 0.1533, 0.6861], ["O", 0.0277, 0.6297, 0.1213], ["Sc", 0.6551, 0.9464, 0.5738], ["Ca", 0.1889, 0.0886, 0.4542], ["Ca", 0.5007, 0.6836, 0.6349], ["O", 0.287, 0.7908, 0.1664], ["Sc", 0.8006, 0.4653, 0.7314], ["Sc", 0.786, 0.2681, 0.9294], ["O", 0.1921, 0.9043, 0.5267], ["O", 0.7537, 0.8328, 0.5056], ["O", 0.5691, 0.2207, 0.6049], ["O", 0.7421, 0.395, 0.574], ["O", 0.7886, 0.5625, 0.3661], ["O", 0.8904, 0.5296, 0.8538], ["O", 0.535, 0.2013, 0.2573], ["Ca", 0.4418, 0.3885, 0.2116], ["Ca", 0.852, 0.9332, 0.8069], ["O", 0.613, 0.4747, 0.2228], ["O", 0.3443, 0.101, 0.5493], ["Sc", 0.7016, 0.6308, 0.2242], ["O", 0.5686, 0.9947, 0.4387], ["Ca", 0.188, 0.7036, 0.508], ["O", 0.9965, 0.0301, 0.3713], ["Ca", 0.9828, 0.1106, 0.0315], ["Ca", 0.6815, 0.181, 0.7488], ["Ca", 0.0171, 0.633, 0.7618], ["Ca", 0.4065, 0.7211, 0.2914], ["O", 0.1117, 0.2236, 0.9586], ["O", 0.1956, 0.4025, 0.1624], ["O", 0.9049, 0.5632, 0.6234], ["O", 0.3777, 0.7163, 0.4776], ["Ca", 0.2677, 0.4086, 0.6948], ["Sc", 0.0367, 0.7682, 0.0192], ["O", 0.7301, 0.0212, 0.193], ["Ca", 0.2139, 0.6045, 0.1349], ["Ca", 0.65, 0.4264, 0.3951], ["Sc", 0.1858, 0.4217, 0.3534]]}, "run_times": ["r²SCAN and HSE06 on the channel's crystal in our DFT code (4 atoms): 11 s on 16 vCPUs (Intel Xeon).", "melt and quench of the insulator on the channel with PET-MAD, 10 runs (303 atoms): 678 to 3,423 s each on 16 vCPUs (AMD EPYC, Intel Xeon).", "r²SCAN relaxation of the stack in our DFT code, 10 runs (393 atoms): 610 to 967 s each on 16 vCPUs (AMD EPYC, Intel Xeon).", "melt, quench and vibrations of the glass with PET-MAD, on its energy's gradient, 6 runs (105 atoms): 3,314 to 3,418 s each on 4 vCPUs (AMD EPYC).", "r²SCAN relaxation of the glass in our DFT code, 6 runs (105 atoms): 95 to 389 s each on 16 vCPUs (AMD EPYC, Intel Xeon).", "levels of the glass in our DFT code, once with HSE06 and twice with dielectric-dependent PBE0, 6 runs (105 atoms): 252 to 461 s each on 16 vCPUs (AMD EPYC)."]}